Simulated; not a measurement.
{"formula": "RbLaIn2Cl6", "space_group": "R3", "property": "spin–orbit splittings at the band edges", "method": {"name": "r²SCAN with spin–orbit coupling", "program": "dft", "known_error": "In our tests on 11 semiconductors with no atom heavier than tellurium, r²SCAN's split-off energies were typically 5% under the measured ones (in Carrier and Wei, arXiv:cond-mat/0403409), while its gaps are usually too narrow, and its spin splittings have had only one test against measurement (Sakano et al., arXiv:1205.3005)."}, "notes": ["The bands, and so the gap, were made self-consistent with spin–orbit coupling, with no atom moved.", "Coordinates of k are in the reciprocal axes of the conventional cell.", "The remaining notes are on the crystal's structure and ground state.", "The gap of a halide in r²SCAN+rVV10 is typically 25 to 35% too narrow, by our tests."], "caution": "The crystal's structure or ground state is in some doubt; see the notes after the results.", "structure": {"cell": {"a": 8.09, "c": 17.331}, "sites": [["Rb", "3a", 0, 0, 0], ["La", "3a", 0, 0, 0.47], ["In", "3a", 0, 0, 0.2368], ["In", "3a", 0, 0, 0.754], ["Cl", "9b", 0.0109, 0.7521, 0.3586], ["Cl", "9b", -0.0079, 0.3987, 0.2044]], "relaxed_in": "r²SCAN+rVV10", "starting_structure": "a calculated one from the Alexandria database"}, "values": {"r²SCAN_gap_without_the_coupling_eV": 3.53, "r²SCAN_gap_with_the_coupling_eV": 3.47, "valence_top_at": "zone-boundary point k = (0, 0, 1.5)", "conduction_bottom_at": "near k = (0.54, −0.33, 0.88)", "valence_spin_splitting_meV": 0, "valence_spin_splitting_coefficient_α_eV_Å": "under 0.05", "conduction_spin_splitting_meV": 30}, "ground_state": {"method": "r²SCAN+rVV10", "program": "dft", "energy_above_hull_meV_per_atom": 94, "magnetic_order": "none"}, "notes_on_the_results": {"notes": ["Without the coupling, neither edge is a threefold level that lies clear of the other bands, so no split-off energy is given.", "Spins at the valence edge: the band's two branches lie within 1 meV of each other. Near the zone-boundary point k = (0, 0, 1.5) they have no splitting that is linear in k, or one with a coefficient under 0.05 eV Å. The fit gives about 0.041, which is too small to be resolved here.", "Spins at the conduction edge: the band's two branches lie 30 meV apart. The edge lies 0.177 Å⁻¹ from the zone-boundary point k = (0, 0.5, 1), where time reversal makes them meet, and 20 meV lower than the band there. The mean of the two branches is lower at the edge too, and without the coupling the edge already lies 0.20 Å⁻¹ from that point. So it has been moved by something besides the splitting, and no linear coefficient describes it. Close to that point the band's branches part by 2αk, with α of 0.15 eV Å roughly along [3 1 1], 0.07 roughly along [2 2 −1], and next to nothing at right angles to both, which doesn't count as the edge's.", "The remaining notes are on the crystal's structure and ground state.", "The crystal's relaxation moved far from the starting structure."]}, "run_times": {"this_property": ["r²SCAN single point, 2 runs (10 atoms): 9 s (3×3×3 k-mesh) and 29 s (5×5×5 k-mesh) on 4 vCPUs (Intel Xeon).", "r²SCAN single point with band energies, 3 runs (10 atoms, 3×3×3 k-mesh): from 15 s (bands at 15 k-points) to 22 s (bands at 48 k-points) on 4 vCPUs (Intel Xeon), summing to 55 s.", "r²SCAN+SOC single point with band energies (10 atoms, 3×3×3 k-mesh, with a search for the band edges over many further k-points): 39 s on 16 vCPUs (Intel Xeon).", "Together these used 17 vCPU-minutes."]}}